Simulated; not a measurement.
{"formula": "PrC6N9", "space_group": "Cmcm", "property": "orbital make-up of the electronic states", "method": {"name": "r²SCAN, with Löwdin's projections of the states", "program": "our DFT code", "known_error": "In our tests on 61 crystals, our DFT code and VASP agreed within 0.05 eV on a centre and 1 point on a share nine times in ten, but another choice of orbitals often changes a share by 10 to 60% of itself, and typically moves a centre by 0.1 eV, or by 0.3 for an early metal's d and 0.7 for a metal's p."}, "notes": ["Our DFT code projects the states on free atoms' orbitals, made orthogonal by Löwdin's method, and our own script averages over energy, so counts and shares are approximate.", "A shell's centre is the mean energy of the middle 80% of its filled states, over all its element's atoms, and its marks are the means around their 10% and 90% points. Its count includes its share of the bonds, so a formally empty shell has one too.", "What a shell has below the lowest energy that is counted, as in the 2s bands of N, O and F, is left out, so its count can be short.", "Energies are from the valence-band top, and states are counted down to −12 eV. A shell may have gaps between its marks, so its centre is a mean and needn't be a level. Weight in a distant band can pull a mark far out, and the centre too.", "The shares of the highest filled and the lowest empty state are means over any states that are degenerate with them. Those within 0.3 eV can differ, since a flatter band nearby can outweigh that state.", "The rest of the states lies in shells that aren't named, such as most elements' outer s, or in no orbital, as between the atoms. Most metals' empty p shells aren't projected on, so their neighbours' counts and shares take in part of that weight.", "The d shell of Pr is wide enough to take in part of the neighbours' states, so its weight in the filled states can be too high.", "The remaining notes are on the crystal's structure and ground state.", "Pr is calculated as trivalent, with its 4f electrons held in the core, so their moment and levels are left out. Its PAW file is pslibrary's, regenerated with an added f projector that was set by agreement with VASP.", "The gap in r²SCAN is usually too narrow, but the 4f levels that are left out, above all Pr's and Tb's, can really lie inside a wide gap, and make the real one narrower still."], "values": {"filled_shells": {"Pr 5d": {"electrons_per_atom": 1.2, "centre_eV": -4.07, "lower_mark_eV": -5.3, "upper_mark_eV": -1.4}, "C 2p": {"electrons_per_atom": 2.1, "centre_eV": -4.51, "lower_mark_eV": -9.7, "upper_mark_eV": -2.2}, "N 2p": {"electrons_per_atom": 3.7, "centre_eV": -3.36, "lower_mark_eV": -8.1, "upper_mark_eV": -0.4}}, "shares_within_0.3_eV_of_the_valence_band_top_percent": {"N 2p": 96, "C 2p": 2, "the rest": 1}, "shares_within_0.3_eV_of_the_conduction_band_bottom_percent": {"Pr 5d": 42, "C 2p": 34, "N 2p": 16, "the rest": 9}, "shares_of_the_highest_filled_state_percent": {"N 2p": 97, "C 2p": 2, "the rest": 1}, "shares_of_the_lowest_empty_state_percent": {"Pr 5d": 41, "C 2p": 32, "N 2p": 16, "the rest": 11}}, "structure": {"cell": {"a": 7.902, "b": 11.626, "c": 10.304}, "sites": [["Pr", "4c", 0, 0.2138, 0.25], ["C", "8g", 0.1417, 0.9146, 0.25], ["C", "16h", 0.1427, 0.3554, 0.5493], ["N", "4c", 0, 0.9714, 0.25], ["N", "8f", 0, 0.3416, 0.0113], ["N", "8g", 0.2271, 0.3691, 0.25], ["N", "16h", 0.2234, 0.1357, 0.0956]], "relaxed_in": "r²SCAN", "starting_structure": "a calculated one from the Materials Project"}, "ground_state": {"method": "r²SCAN", "program": "our DFT code", "energy_above_hull_meV_per_atom": 277, "magnetic_order_without_4f_moments": "none"}, "run_times": {"this_property": ["Our DFT code, r²SCAN single point with density of states (32 atoms, 48 k-points, 486-point k-mesh for the density of states): 74 s on 16 vCPUs (Intel Xeon)."]}}